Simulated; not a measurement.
{"formula": "Ag4HgCl8", "space_group": "P-1", "property": "relaxed structure and formation energy", "method": {"name": "r²SCAN+rVV10", "program": "dft", "known_error": "On compounds with a large volume per atom in our tests, it missed measured formation enthalpies by 0.06 eV per atom and volumes by 1.7% on average. Its competing phases and elements may have used any of our builds. Put on one zero, their energies agreed within 0.13 meV per atom in nine of ten, but about one magnetic run in fifty ended in another state."}, "notes": ["The values with spin–orbit coupling rest on a further run, with no atom moved and the spins started along c. All the others leave it out.", "The hull is built from a list of measured and predicted phases of these elements, in the same method. Most of those were relaxed by a learned potential and then loosely by DFT, which in a few left the potential's cell as it was.", "In our tests the cohesive energies of 22 transition metals missed by 0.4 eV per atom on average, and a compound carries its elements' errors in proportion.", "A label such as Ag1 counts that element's sites, in the structure's order.", "The formation energy is relative to fcc Ag, solid Hg and Cl₂ molecules.", "Our list of phases has no other structure of this formula, so none was compared.", "Without a U, r²SCAN+rVV10 can turn an insulating oxide or halide with moments into a metal.", "r²SCAN+rVV10 can give a metal moments that are too large, or that the real one lacks, and can choose the wrong order."], "caution": "Some of these results are doubtful; see the notes after them.", "values": {"formation_energy_eV_per_atom": -0.641, "energy_above_hull_meV_per_atom": 45, "cohesive_energy_eV_per_atom": 2.48, "band_gap_eV": 0.0, "states_at_fermi_level_per_eV_per_atom": 0.4, "unenhanced_sommerfeld_coefficient_mJ_per_K2_per_mol_of_atoms": 0.95, "density_g_per_cm3": 4.76, "volume_Å3_per_atom": 24.59, "magnetic_order": "antiferromagnetic", "kind_of_order_is_decided_in_this_method": false, "net_moment_μB_per_formula_unit": 0.0, "formation_energy_with_spin_orbit_eV_per_atom": -0.639, "band_gap_with_spin_orbit_eV": 0.0, "states_at_fermi_level_with_spin_orbit_per_eV_per_atom": 0.42, "dimensions_of_bonding": 3, "is_polar": false, "nearest_neighbours_Å": {"Hg–Cl": 2.41, "Ag–Cl": 2.46}, "neighbours": {"Ag1 and Ag2": "6 Cl at 2.62 to 2.85 Å [AgCl₆ octahedron, angles 82 to 98°]", "Ag3 and Ag4": "6 Cl (4 at 2.46 to 2.50 and 2 at 3.00 to 3.01 Å) [AgCl₆ octahedron, uneven bonds, angles 80 to 100°]", "Hg": "6 Cl (2 at 2.41 and 4 at 2.92 Å, the nearest two 180° apart)", "Cl1": "3 Ag (1 at 2.50 and 2 at 2.66 Å) and 1 Hg at 2.92 Å", "Cl2": "1 Hg at 2.41 Å and 3 Ag (1 at 2.80, 1 at 2.85 and 1 at 3.01 Å)", "Cl3": "3 Ag (1 at 2.46, 1 at 2.62 and 1 at 3.00 Å) and 1 Hg at 2.92 Å", "Cl4": "3 Ag (1 at 2.49, 1 at 2.50 and 1 at 2.72 Å)"}, "shortest_distances_of_other_pairs_Å": {"Ag–Ag": 3.79, "Ag–Hg": 3.8}, "lowest_mixture_of_other_formulas": [{"formula": "Ag3Cl5", "space_group": "C2/m", "share_of_atoms": 0.41, "formation_energy_eV_per_atom": -0.621, "structure_is_by_analogy": true}, {"formula": "Ag3Cl4", "space_group": "P-1", "share_of_atoms": 0.359, "formation_energy_eV_per_atom": -0.66, "structure_is_by_analogy": true}, {"formula": "HgCl2", "space_group": "Pnma", "share_of_atoms": 0.231, "formation_energy_eV_per_atom": -0.845, "structure_is_from": "the Materials Project"}], "energy_above_that_mixture_meV_per_atom": 45}, "structure": {"cell": {"a": 7.585, "b": 7.643, "c": 7.613, "alpha": 93.45, "beta": 118.29, "gamma": 117.98}, "sites": [["Ag", "1a", 0, 0, 0], ["Ag", "1c", 0, 0.5, 0], ["Ag", "1d", 0.5, 0, 0], ["Ag", "1e", 0.5, 0.5, 0], ["Hg", "1b", 0, 0, 0.5], ["Cl", "2i", 0.047, 0.7588, 0.7831], ["Cl", "2i", 0.0457, 0.7935, 0.2946], ["Cl", "2i", 0.4729, 0.7012, 0.2405], ["Cl", "2i", 0.491, 0.2581, 0.2064]], "relaxed_in": "r²SCAN+rVV10", "before_relaxation": {"source": "a calculated one from the Alexandria database", "space_group": "P-1", "cell": {"a": 7.703, "b": 8.089, "c": 8.14, "alpha": 93.53, "beta": 116.99, "gamma": 118.03}, "sites": [["Ag", "1a", 0, 0, 0], ["Ag", "1c", 0, 0.5, 0], ["Ag", "1d", 0.5, 0, 0], ["Ag", "1e", 0.5, 0.5, 0], ["Hg", "1b", 0, 0, 0.5], ["Cl", "2i", 0.049, 0.7689, 0.819], ["Cl", "2i", 0.0536, 0.8094, 0.3218], ["Cl", "2i", 0.4462, 0.685, 0.2093], ["Cl", "2i", 0.4524, 0.2448, 0.1698]]}}, "notes_on_the_results": {"notes": ["DFT reaches this structure both by itself and after a learned potential has taken the relaxation's first steps. No distortion of lower symmetry was looked for, except any that an order of spins or orbitals brings, so the crystal may be unstable against one.", "The states at the Fermi level are averaged over about 0.1 eV. Its bands overlap so little that this average may be what gives it most of them, so they and the Sommerfeld coefficient are only rough.", "Through their 6 Cl, Ag1, Ag3 and Ag4 each share edges with 6 Ag and 2 Hg. Through its 6 Cl, Ag2 shares edges with 6 Ag, and corners with 6 Hg. Through its 6 Cl, Hg shares edges with 6 Ag, and corners with 6 Ag.", "The crystal's strongest bonds, judged by their lengths, formed layers before its relaxation, and now form a three-dimensional network. A bond that joins them, Ag–Cl, has shortened from 3.09 to 2.80 Å.", "The magnetic order is undecided, since the lowest states are too close to rank with confidence.", "Any gap is under 0.05 eV, as the valence and conduction bands touch or nearly do."]}, "run_times": {"relaxation_and_ground_state": ["The learned potential PET-MAD, first guess at the structure, which DFT may not use (13 atoms): 16 s on 4 vCPUs (AMD EPYC).", "r²SCAN+rVV10 single point, 21 runs: from 11 s (13 atoms, 48 k-points, spin-polarised, light settings) to 3.7 min (26 atoms, 196 k-points, spin-polarised) on 16 vCPUs, summing to 12 min.", "r²SCAN+rVV10 relaxation, 4 runs (13 atoms, spin-polarised): from 17 s (48 k-points, 2 steps) to 2.5 min (5×5×5 k-mesh, 11 steps) on 16 vCPUs (Intel Xeon), summing to 4.3 min.", "r²SCAN+rVV10 single point with band energies (26 atoms, 196 k-points, bands at 228 k-points, spin-polarised): 6.8 min on 16 vCPUs (Intel Xeon).", "r²SCAN+rVV10 single point with density of states (26 atoms, 32 k-points, 256-point k-mesh for the density of states, spin-polarised): 2.1 min on 16 vCPUs (Intel Xeon).", "r²SCAN+rVV10+SOC single point with density of states (26 atoms, 32 k-points, 256-point k-mesh for the density of states): 35 min on 16 vCPUs (Intel Xeon).", "Together these used 16 vCPU-hours."]}}